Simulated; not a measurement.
{"formula": "C2H8N4O4Se", "space_group": "P-1", "property": "electric field gradients and quadrupole couplings", "method": {"name": "r²SCAN+rVV10", "program": "dft", "known_error": "In our tests on 74 crystals, 83 quadrupole couplings of various elements lay typically 10% from the measured ones, and within 25% four times in five, though small ones can be far off."}, "notes": ["The gradients are for atoms at rest. Vzz is the tensor's principal value of largest size. A coupling is the size of eQVzz/h, for the isotope's tabulated quadrupole moment Q (Stone, IAEA, INDC(NDS)-0833, 2021). A site's number counts its element's sites in the structure's order.", "Our tests had no ²H, and no ¹⁴N in a molecule. Where water or a CH₃, NH₃ or NH₄ group turns, a measured coupling is an average, and can be far smaller.", "The remaining notes are on the crystal's structure and ground state.", "In a crystal of molecules, the gap in r²SCAN+rVV10 was typically 35 to 45% narrower than by G₀W₀ in our tests."], "caution": "Some of these results are doubtful; see the notes after them.", "values": {"sites": {"C1": {"Vzz_1e21_V_per_m2": 2.54, "asymmetry": 0.75}, "C2": {"Vzz_1e21_V_per_m2": 2.55, "asymmetry": 0.47}, "H1": {"Vzz_1e21_V_per_m2": 2.97, "asymmetry": 0.2, "isotope": "2H", "quadrupole_coupling_size_MHz": 0.205, "highest_NQR_line_MHz": 0.164}, "H2": {"Vzz_1e21_V_per_m2": 3.33, "asymmetry": 0.13, "isotope": "2H", "quadrupole_coupling_size_MHz": 0.23, "highest_NQR_line_MHz": 0.18}, "H3": {"Vzz_1e21_V_per_m2": 2.92, "asymmetry": 0.2, "isotope": "2H", "quadrupole_coupling_size_MHz": 0.202, "highest_NQR_line_MHz": 0.161}, "H4": {"Vzz_1e21_V_per_m2": 3.1, "asymmetry": 0.18, "isotope": "2H", "quadrupole_coupling_size_MHz": 0.214, "highest_NQR_line_MHz": 0.17}, "H5": {"Vzz_1e21_V_per_m2": 2.6, "asymmetry": 0.28, "isotope": "2H", "quadrupole_coupling_size_MHz": 0.18, "highest_NQR_line_MHz": 0.147}, "H6": {"Vzz_1e21_V_per_m2": 2.56, "asymmetry": 0.14, "isotope": "2H", "quadrupole_coupling_size_MHz": 0.177, "highest_NQR_line_MHz": 0.139}, "H7": {"Vzz_1e21_V_per_m2": 3.46, "asymmetry": 0.17, "isotope": "2H", "quadrupole_coupling_size_MHz": 0.239, "highest_NQR_line_MHz": 0.19}, "H8": {"Vzz_1e21_V_per_m2": 3.41, "asymmetry": 0.15, "isotope": "2H", "quadrupole_coupling_size_MHz": 0.236, "highest_NQR_line_MHz": 0.186}, "O1": {"Vzz_1e21_V_per_m2": -12.9, "asymmetry": 0.67, "isotope": "17O", "quadrupole_coupling_size_MHz": 8.0, "highest_NQR_line_MHz": 2.24}, "O2": {"Vzz_1e21_V_per_m2": 13.7, "asymmetry": 0.05, "isotope": "17O", "quadrupole_coupling_size_MHz": 8.48, "highest_NQR_line_MHz": 2.54}, "O3": {"Vzz_1e21_V_per_m2": 12.0, "asymmetry": 0.99, "isotope": "17O", "quadrupole_coupling_size_MHz": 7.41, "highest_NQR_line_MHz": 1.96}, "O4": {"Vzz_1e21_V_per_m2": 13.9, "asymmetry": 0.31, "isotope": "17O", "quadrupole_coupling_size_MHz": 8.61, "highest_NQR_line_MHz": 2.53}, "N1": {"Vzz_1e21_V_per_m2": -6.76, "asymmetry": 0.44, "Vzz_axis": "at 84° to the line to its nearest atom, an H", "isotope": "14N", "quadrupole_coupling_size_MHz": 3.34, "highest_NQR_line_MHz": 2.87}, "N2": {"Vzz_1e21_V_per_m2": -6.39, "asymmetry": 0.61, "Vzz_axis": "at 90° to the line to its nearest atom, an H", "isotope": "14N", "quadrupole_coupling_size_MHz": 3.16, "highest_NQR_line_MHz": 2.85}, "N3": {"Vzz_1e21_V_per_m2": -8.01, "asymmetry": 0.44, "Vzz_axis": "at 87° to the line to its nearest atom, an H", "isotope": "14N", "quadrupole_coupling_size_MHz": 3.96, "highest_NQR_line_MHz": 3.41}, "N4": {"Vzz_1e21_V_per_m2": -7.85, "asymmetry": 0.36, "Vzz_axis": "at 87° to the line to its nearest atom, an H", "isotope": "14N", "quadrupole_coupling_size_MHz": 3.88, "highest_NQR_line_MHz": 3.26}, "Se": {"Vzz_1e21_V_per_m2": -38.9, "asymmetry": 0.37}}}, "structure": {"cell": {"a": 6.687, "b": 7.603, "c": 8.024, "alpha": 65.36, "beta": 80.52, "gamma": 71.7}, "sites": [["C", "2i", 0.0351, 0.4467, 0.3062], ["C", "2i", 0.2218, 0.7299, 0.5057], ["H", "2i", 0.0536, 0.3229, 0.9461], ["H", "2i", 0.0573, 0.1592, 0.6138], ["H", "2i", 0.1439, 0.9614, 0.2638], ["H", "2i", 0.1993, 0.6307, 0.1287], ["H", "2i", 0.2798, 0.496, 0.7534], ["H", "2i", 0.3053, 0.0469, 0.934], ["H", "2i", 0.4781, 0.8246, 0.371], ["H", "2i", 0.5265, 0.6434, 0.5879], ["O", "2i", 0.1727, 0.3524, 0.4213], ["O", "2i", 0.2662, 0.138, 0.0918], ["O", "2i", 0.3245, 0.9926, 0.8356], ["O", "2i", 0.4839, 0.6448, 0.1182], ["N", "2i", 0.0654, 0.5877, 0.1427], ["N", "2i", 0.0911, 0.854, 0.3737], ["N", "2i", 0.1615, 0.5915, 0.663], ["N", "2i", 0.4194, 0.7386, 0.4914], ["Se", "2i", 0.46, 0.2315, 0.1028]], "relaxed_in": "r²SCAN+rVV10", "starting_structure": "a measured one from the Crystallography Open Database"}, "ground_state": {"method": "r²SCAN+rVV10", "program": "dft", "energy_above_hull_meV_per_atom": 121, "magnetic_order": "none"}, "notes_on_the_results": {"notes": ["By Löwdin's projections, N1's p orbital along the axis of Vzz holds 1.66 electrons, and the two across it 1.30 each on average; N3's p orbital along the axis of Vzz holds 1.62 electrons, and the two across it 1.24 each on average; N4's p orbital along the axis of Vzz holds 1.66 electrons, and the two across it 1.29 each on average. These counts move charge from anions to cations, so they compare only between sites with like neighbours, and to about 0.03 electron. In our tests such counts followed large changes of a gradient, but not always those of about 10%.", "Where the asymmetry is near 1, Vzz's sign and axis say little.", "The remaining notes are on the crystal's structure and ground state.", "Its volume ends 6% smaller than in the measured structure from which it began. The calculation leaves out thermal and zero-point expansion."]}, "run_times": {"this_property": ["r²SCAN+rVV10 single point with electric field gradients (38 atoms, 120 k-points): 18 s on 16 vCPUs (AMD EPYC).", "r²SCAN+rVV10 single point (38 atoms, 120 k-points): 23 s on 16 vCPUs (AMD EPYC).", "Together these used 11 vCPU-minutes."]}}